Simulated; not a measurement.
{"formula": "La2Ir3PdGa4", "space_group": "P-4m2", "property": "Bader charges", "method": {"name": "r²SCAN, with Bader's analysis of the density", "program": "our DFT code", "known_error": "In our tests on over 100 crystals, our DFT code's and VASP's mean charges of an element differed by 0.01 e in the median, and by about 0.3 e at most, in perchlorates, where our DFT code's match a calculation with all the electrons."}, "notes": ["Sites are numbered by element in the order of the structure's list, and are given only where an element's atoms differ by 0.05 e or more.", "A Bader charge is not an oxidation state: in a salt it's usually smaller, and in an alloy it also counts how the atoms share the space.", "Our own script averages the atoms' charges, and gives any maximum of the density on a bond between two like atoms of a non-metal or metalloid to those atoms.", "Electrons between the atoms, as in an electride, count as an atom's unless the density has a maximum there.", "The values leave out spin–orbit coupling."], "values": {"mean_charges_e": {"La": 1.66, "Ir": -1.39, "Pd": -0.63, "Ga": 0.38}, "charges_of_unlike_sites_e": {"Ir1": -1.13, "Ir2": -1.53, "Ga1": 0.42, "Ga2": 0.43, "Ga3": 0.33}, "mean_basin_volumes_Å3": {"La": 20.8, "Ir": 24.5, "Pd": 19.3, "Ga": 13.9}}, "structure": {"cell": {"a": 4.289, "c": 10.348}, "sites": [["La", "2g", 0, 0.5, 0.2504], ["Ir", "1a", 0, 0, 0], ["Ir", "2g", 0, 0.5, 0.6316], ["Pd", "1b", 0.5, 0.5, 0], ["Ga", "1c", 0.5, 0.5, 0.5], ["Ga", "1d", 0, 0, 0.5], ["Ga", "2g", 0, 0.5, 0.8738]], "relaxed_in": "r²SCAN", "starting_structure": "a calculated one from the Alexandria database"}, "ground_state": {"method": "r²SCAN", "program": "our DFT code", "energy_above_hull_meV_per_atom": 4, "magnetic_order": "none"}, "run_times": {"this_property": ["Our DFT code, r²SCAN single point with Bader charges (10 atoms, 486 k-points): 48 s on 4 vCPUs (AMD EPYC)."]}}